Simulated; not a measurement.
{"formula": "Na2ZnSn2S6", "space_group": "Fdd2", "property": "infrared spectrum", "method": {"name": "r²SCAN+rVV10, from the harmonic vibrations at Γ and the Born charges, with the response to a field in r²SCAN", "program": "dft", "known_error": "In our tests of r²SCAN on 200 measured infrared and Raman lines of 41 crystals, half of the frequencies were within 1.6% and nine in ten within 7%, soft ones worst, but no intensity was compared with a measurement."}, "notes": ["By symmetry, the optical modes are 16A2, seen in Raman spectra alone; and 15A1 + 16B1 + 16B2, seen in both Raman and infrared spectra.", "Only a few kinds of bond are examined in naming a mode's motion, so it may also stretch others.", "The lines are at their harmonic, transverse frequencies. Stability away from Γ wasn't calculated. Intensities are areas, averaged over directions and for a mole of the formula as it's written. A relative one has the largest as 100, and is null where symmetry forbids the line. Brackets give the direction of the field that is absorbed. Only the main shares of the kinetic energy are given.", "The values leave out spin–orbit coupling.", "The remaining notes are on the crystal's structure and ground state.", "The gap in r²SCAN+rVV10 is typically 20 to 30% too narrow, by our tests."], "caution": "Some of these results are doubtful; see the notes after them.", "structure": {"cell": {"a": 13.008, "b": 23.448, "c": 7.241}, "sites": [["Na", "16b", 0.0785, 0.2005, 0], ["Zn", "8a", 0, 0, 0.2376], ["Sn", "16b", 0.1225, 0.1111, 0.5143], ["S", "16b", 0.0372, 0.4208, 0.5545], ["S", "16b", 0.0547, 0.3629, 0.0762], ["S", "16b", 0.1044, 0.2648, 0.6724]], "relaxed_in": "r²SCAN+rVV10", "starting_structure": "a measured one from the Crystallography Open Database"}, "values": {"infrared_active_lines": 47, "strongest_line_cm-1": 370, "its_intensity_km_per_mol": 354, "total_intensity_km_per_mol": 2745, "highest_polar_longitudinal_frequency_cm-1": 396, "lines": [{"frequency_cm-1": 44, "symmetry": "B1 (∥ a)", "relative_intensity": 1, "raman_active": true, "kinetic_energy": "Sn 55%, S 30%"}, {"frequency_cm-1": 47, "symmetry": "A1 (∥ c)", "relative_intensity": 0, "raman_active": true, "kinetic_energy": "Sn 64%, S 31%"}, {"frequency_cm-1": 48, "symmetry": "B2 (∥ b)", "relative_intensity": 3, "raman_active": true, "kinetic_energy": "Sn 33%, S 30%, Na 29%"}, {"frequency_cm-1": 52, "symmetry": "A2", "relative_intensity": null, "raman_active": true, "kinetic_energy": "Na 42%, Sn 35%, S 22%"}, {"frequency_cm-1": 61, "symmetry": "A2", "relative_intensity": null, "raman_active": true, "kinetic_energy": "S 37%, Zn 32%, Na 20%"}, {"frequency_cm-1": 65, "symmetry": "A1 (∥ c)", "relative_intensity": 1, "raman_active": true, "kinetic_energy": "Na 61%, S 16%, Sn 16%"}, {"frequency_cm-1": 70, "symmetry": "B2 (∥ b)", "relative_intensity": 2, "raman_active": true, "kinetic_energy": "S 30%, Sn 29%, Zn 28%"}, {"frequency_cm-1": 71, "symmetry": "B1 (∥ a)", "relative_intensity": 0, "raman_active": true, "kinetic_energy": "Na 43%, Sn 27%, S 17%"}, {"frequency_cm-1": 80, "symmetry": "A1 (∥ c)", "relative_intensity": 0, "raman_active": true, "kinetic_energy": "Sn 42%, S 35%, Na 22%"}, {"frequency_cm-1": 81, "symmetry": "A2", "relative_intensity": null, "raman_active": true, "kinetic_energy": "Sn 40%, S 38%, Na 23%"}, {"frequency_cm-1": 81, "symmetry": "B2 (∥ b)", "relative_intensity": 5, "raman_active": true, "kinetic_energy": "Na 51%, S 27%"}, {"frequency_cm-1": 82, "symmetry": "B1 (∥ a)", "relative_intensity": 0, "raman_active": true, "kinetic_energy": "Sn 45%, Na 23%, S 22%"}, {"frequency_cm-1": 89, "symmetry": "B1 (∥ a)", "relative_intensity": 3, "raman_active": true, "kinetic_energy": "S 40%, Na 31%, Sn 25%"}, {"frequency_cm-1": 89, "symmetry": "A2", "relative_intensity": null, "raman_active": true, "kinetic_energy": "Sn 54%, S 26%"}, {"frequency_cm-1": 96, "symmetry": "A1 (∥ c)", "relative_intensity": 2, "raman_active": true, "kinetic_energy": "Zn 34%, Na 28%, Sn 24%"}, {"frequency_cm-1": 99, "symmetry": "B2 (∥ b)", "relative_intensity": 1, "raman_active": true, "kinetic_energy": "S 36%, Sn 25%, Zn 25%"}, {"frequency_cm-1": 105, "symmetry": "A2", "relative_intensity": null, "raman_active": true, "kinetic_energy": "S 38%, Sn 29%, Na 23%"}, {"frequency_cm-1": 106, "symmetry": "B1 (∥ a)", "relative_intensity": 6, "raman_active": true, "kinetic_energy": "Zn 36%, Na 25%, S 22%"}, {"frequency_cm-1": 114, "symmetry": "A1 (∥ c)", "relative_intensity": 0, "raman_active": true, "kinetic_energy": "S 63%, Sn 23%"}, {"frequency_cm-1": 116, "symmetry": "B2 (∥ b)", "relative_intensity": 0, "raman_active": true, "kinetic_energy": "S 41%, Na 31%"}, {"frequency_cm-1": 120, "symmetry": "B1 (∥ a)", "relative_intensity": 7, "raman_active": true, "kinetic_energy": "S 64%, Zn 26%"}, {"frequency_cm-1": 124, "symmetry": "A2", "relative_intensity": null, "raman_active": true, "kinetic_energy": "S 60%, Na 31%"}, {"frequency_cm-1": 127, "symmetry": "B2 (∥ b)", "relative_intensity": 2, "raman_active": true, "kinetic_energy": "S 49%, Na 18%, Zn 17%"}, {"frequency_cm-1": 130, "symmetry": "B1 (∥ a)", "relative_intensity": 7, "raman_active": true, "kinetic_energy": "S 56%, Zn 35%"}, {"frequency_cm-1": 130, "symmetry": "A1 (∥ c)", "relative_intensity": 2, "raman_active": true, "kinetic_energy": "S 49%, Na 38%"}, {"frequency_cm-1": 138, "symmetry": "A2", "relative_intensity": null, "raman_active": true, "kinetic_energy": "Na 41%, S 23%, Zn 20%"}, {"frequency_cm-1": 150, "symmetry": "B2 (∥ b)", "relative_intensity": 34, "raman_active": true, "kinetic_energy": "S 55%, Na 19%"}, {"frequency_cm-1": 150, "symmetry": "B1 (∥ a)", "relative_intensity": 5, "raman_active": true, "kinetic_energy": "S 70%, Na 30%"}, {"frequency_cm-1": 157, "symmetry": "A1 (∥ c)", "relative_intensity": 9, "raman_active": true, "kinetic_energy": "S 76%, Na 20%"}, {"frequency_cm-1": 159, "symmetry": "A2", "relative_intensity": null, "raman_active": true, "kinetic_energy": "S 55%, Sn 27%, Na 18%"}, {"frequency_cm-1": 167, "symmetry": "B2 (∥ b)", "relative_intensity": 15, "raman_active": true, "kinetic_energy": "S 51%, Sn 31%"}, {"frequency_cm-1": 169, "symmetry": "A1 (∥ c)", "relative_intensity": 13, "raman_active": true, "kinetic_energy": "Na 57%, S 33%"}, {"frequency_cm-1": 182, "symmetry": "B2 (∥ b)", "relative_intensity": 14, "raman_active": true, "kinetic_energy": "Na 40%, S 29%, Zn 22%"}, {"frequency_cm-1": 186, "symmetry": "A2", "relative_intensity": null, "raman_active": true, "kinetic_energy": "S 50%, Na 40%"}, {"frequency_cm-1": 192, "symmetry": "B1 (∥ a)", "relative_intensity": 6, "raman_active": true, "kinetic_energy": "Na 50%, S 33%"}, {"frequency_cm-1": 199, "symmetry": "B1 (∥ a)", "relative_intensity": 34, "raman_active": true, "kinetic_energy": "Na 62%, S 37%"}, {"frequency_cm-1": 203, "symmetry": "B2 (∥ b)", "relative_intensity": 29, "raman_active": true, "kinetic_energy": "Na 61%, S 33%"}, {"frequency_cm-1": 213, "symmetry": "A1 (∥ c)", "relative_intensity": 33, "raman_active": true, "kinetic_energy": "Na 54%, S 45%"}, {"frequency_cm-1": 222, "symmetry": "A2", "relative_intensity": null, "raman_active": true, "kinetic_energy": "Na 49%, S 48%"}, {"frequency_cm-1": 268, "symmetry": "A1 (∥ c)", "relative_intensity": 64, "raman_active": true, "kinetic_energy": "S 75%, Zn 22%", "motion": "stretches Zn–S"}, {"frequency_cm-1": 270, "symmetry": "B1 (∥ a)", "relative_intensity": 88, "raman_active": true, "kinetic_energy": "S 74%, Zn 21%", "motion": "stretches Zn–S"}, {"frequency_cm-1": 273, "symmetry": "A1 (∥ c)", "relative_intensity": 6, "raman_active": true, "kinetic_energy": "S 94%", "motion": "stretches Zn–S"}, {"frequency_cm-1": 273, "symmetry": "B2 (∥ b)", "relative_intensity": 1, "raman_active": true, "kinetic_energy": "S 76%, Zn 20%", "motion": "stretches Zn–S"}, {"frequency_cm-1": 275, "symmetry": "A2", "relative_intensity": null, "raman_active": true, "kinetic_energy": "S 93%", "motion": "stretches Zn–S"}, {"frequency_cm-1": 279, "symmetry": "B2 (∥ b)", "relative_intensity": 56, "raman_active": true, "kinetic_energy": "S 72%, Zn 25%", "motion": "stretches Zn–S"}, {"frequency_cm-1": 282, "symmetry": "A2", "relative_intensity": null, "raman_active": true, "kinetic_energy": "S 78%, Zn 21%", "motion": "stretches Zn–S"}, {"frequency_cm-1": 288, "symmetry": "B1 (∥ a)", "relative_intensity": 2, "raman_active": true, "kinetic_energy": "S 74%, Zn 25%", "motion": "stretches Zn–S"}, {"frequency_cm-1": 307, "symmetry": "A1 (∥ c)", "relative_intensity": 38, "raman_active": true, "kinetic_energy": "S 84%, Sn 16%", "motion": "stretches Sn–S"}, {"frequency_cm-1": 308, "symmetry": "B1 (∥ a)", "relative_intensity": 75, "raman_active": true, "kinetic_energy": "S 83%, Sn 16%", "motion": "stretches Sn–S"}, {"frequency_cm-1": 312, "symmetry": "A2", "relative_intensity": null, "raman_active": true, "kinetic_energy": "S 80%, Sn 20%", "motion": "stretches Sn–S"}, {"frequency_cm-1": 314, "symmetry": "B2 (∥ b)", "relative_intensity": 2, "raman_active": true, "kinetic_energy": "S 79%, Sn 21%", "motion": "stretches Sn–S"}, {"frequency_cm-1": 324, "symmetry": "A1 (∥ c)", "relative_intensity": 0, "raman_active": true, "kinetic_energy": "S 91%", "motion": "stretches Sn–S"}, {"frequency_cm-1": 327, "symmetry": "B1 (∥ a)", "relative_intensity": 17, "raman_active": true, "kinetic_energy": "S 90%", "motion": "stretches Sn–S"}, {"frequency_cm-1": 344, "symmetry": "B2 (∥ b)", "relative_intensity": 13, "raman_active": true, "kinetic_energy": "S 97%", "motion": "stretches Sn–S"}, {"frequency_cm-1": 346, "symmetry": "A2", "relative_intensity": null, "raman_active": true, "kinetic_energy": "S 91%", "motion": "stretches Sn–S"}, {"frequency_cm-1": 350, "symmetry": "B2 (∥ b)", "relative_intensity": 8, "raman_active": true, "kinetic_energy": "S 79%, Sn 21%", "motion": "stretches Sn–S"}, {"frequency_cm-1": 354, "symmetry": "B1 (∥ a)", "relative_intensity": 34, "raman_active": true, "kinetic_energy": "S 73%, Sn 27%", "motion": "stretches Sn–S"}, {"frequency_cm-1": 359, "symmetry": "A2", "relative_intensity": null, "raman_active": true, "kinetic_energy": "S 86%", "motion": "stretches Sn–S"}, {"frequency_cm-1": 369, "symmetry": "A1 (∥ c)", "relative_intensity": 34, "raman_active": true, "kinetic_energy": "S 77%, Sn 23%", "motion": "stretches Sn–S"}, {"frequency_cm-1": 370, "symmetry": "B2 (∥ b)", "relative_intensity": 100, "raman_active": true, "kinetic_energy": "S 82%, Sn 18%", "motion": "stretches Sn–S"}, {"frequency_cm-1": 374, "symmetry": "A1 (∥ c)", "relative_intensity": 4, "raman_active": true, "kinetic_energy": "S 82%, Sn 18%", "motion": "stretches Sn–S"}, {"frequency_cm-1": 384, "symmetry": "B1 (∥ a)", "relative_intensity": 0, "raman_active": true, "kinetic_energy": "S 80%, Sn 19%", "motion": "stretches Sn–S"}, {"frequency_cm-1": 386, "symmetry": "A2", "relative_intensity": null, "raman_active": true, "kinetic_energy": "S 77%, Sn 23%", "motion": "stretches Sn–S"}]}, "ground_state": {"method": "r²SCAN+rVV10", "program": "dft", "energy_above_hull_meV_per_atom": 45, "magnetic_order": "none"}, "notes_on_the_results": {"notes": ["The second strongest line, at 270 cm⁻¹, is 88% as strong as the strongest, so a small error could make them change places.", "The Born charges, as means over directions and each element's atoms, are 1.19 for Na, 1.84 for Zn, 2.95 for Sn and −1.69 for S. A line's dipole needn't follow from the mean Born charges, since their principal values run from 1.45 to 2.29 for Zn, from 2.09 to 3.77 for Sn and from −2.76 to −1.00 for S."]}, "run_times": {"this_property": ["r²SCAN+rVV10 finite-difference Γ-point phonons with their ground state (22 atoms, 32 k-points): 2.9 min on 16 vCPUs (AMD EPYC).", "r²SCAN DFPT permittivity and Born charges with their ground state (22 atoms, 32 k-points, further k-points of its own for the field's response): 45 s on 16 vCPUs (AMD EPYC).", "Together these used 58 vCPU-minutes."]}}